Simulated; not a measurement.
{"subject": "Diffusion of one H adatom on Rh(110)", "series": ["Adatoms on Rh(110), in which the adatom changes", "H adatoms on metals' fcc (110) faces, in which the substrate's metal changes"], "substrate": "The cell has Rh₈₄ and one adatom, in 10.69 × 11.34 Å at 90°, and is 23.5 Å high. It was cut from the fcc crystal (a = 3.780 Å in PBEsol), with close-packed rows along x, and its lowest 36 atoms are held. The clean slab was relaxed in each semilocal method, also from one random shake, which found nothing lower by over 0.02 eV. No other reconstruction was tried, whatever the real face does.", "method": {"PBEsol": "Plane-wave PAW in the DFT code, with a cutoff of 510 eV (the middle of a smooth one), 3 × 3 k-points centred on Γ, Gaussian smearing of 0.15 eV extrapolated to zero, and a dipole correction. Sites and saddles were run without spin, unless a test of each found a lower magnetic state. Each site and saddle is converged to 0.03 eV/Å on DFT's own forces, and each saddle's DFT curvature along its path is negative or nearly zero, unless a doubt says otherwise. Forces had an SCF tolerance of 1e-6 eV an atom, which is looser than the default. Each energy had the default, and the program's search for lower electronic states. In a magnetic slab that search keeps the order of the slab's moments.", "r²SCAN+rVV10": "Converged in the same way at its own lattice constant (+0.2%), with a cutoff of 510 eV. PBEsol's points didn't give its barriers, so it had a search of its own, from those paths.", "RPBE": "Converged in the same way at its own lattice constant (+1.9%), with a cutoff of 510 eV. PBEsol's points didn't give its barriers, so it had a search of its own, from those paths.", "search": "The learned potential PET-MAD-S v1.6.0, corrected to this case's 18 PBEsol points, proposed the structures. From 7 unlike places it found 3 sites and traced 5 paths between sites. Exchange with the surface's atoms isn't covered. Every energy here is DFT's, but which sites a saddle joins, and the stability of each point in other directions, rest on that corrected potential.", "left_out": "The energies have no zero-point or thermal part, and no spin–orbit coupling. The cell is neutral, and the surface has no defects but those named."}, "known_errors": ["Against 87 measured barriers on flat faces, mostly of metals, r²SCAN+rVV10's median error is 26% (0.08 eV), more often too high than too low, which misses our mark of 20%. Between cases that share an adatom or a substrate and differ by over 0.1 eV, it has the right order in 169 of 186 pairs, with a mean error of 47% of the mean difference. The measurements have errors too, and those of different laboratories sometimes differ severalfold. On the 67 that all three have, the median errors are 25% in r²SCAN+rVV10, 26% in PBEsol and 19% in RPBE.", "Against 26 measured adsorption energies of metal atoms, nearly all on metals, r²SCAN+rVV10's median error is 26% (0.53 eV; always guessing the measured median gives 15%), and it binds too strongly in 21. That misses our mark of 10%.", "A harder search from other starts, begun on another potential, was made for 24 random cases of this sort. It changed none of 31 barriers by over 0.03 eV, and 2 more had a value in only one of the searches. Rearranged structures are only met by chance, and it met one over 0.1 eV below the usual search's lowest in 1 of those cases. In one its lowest site was 1.6 eV (20%) higher.", "In 15 random cases on flat metals, two more layers with a finer k-mesh and more vacuum changed barriers by a mean of 0.01 eV (2% of their mean size) and at most 0.03 eV, and adsorption energies by a mean of 0.04 eV (1% or less of their mean size) and at most 0.14 eV. In 1 case the larger cell gave no barrier. In one more the two cells' lowest sites were unlike structures, 2.8 eV apart.", "In 11 random cases on flat metals, a wider cell changed barriers by a mean of 0.01 eV (3% of their mean size) and at most 0.07 eV, and adsorption energies by a mean of 0.04 eV (1% of their mean size) and at most 0.11 eV. In one more the two cells' lowest sites were unlike structures, 1.1 eV apart."], "meanings": "An adsorption energy is from the clean slab and the free atom, and is negative where the atom binds. A barrier for hopping is the highest saddle on the lowest route that was found from the adatom's lowest site to a copy of it, less that site's energy. A structure counts as rearranged, and not as a site, if an atom of the slab has left its place, or if the adatom lies over 2 Å below where it would touch the slab from above (by covalent radii).", "doubts": ["Some of these results are doubtful; see the notes after them."], "energies_eV": {"barrier for hopping, in the easiest direction": {"PBEsol": 0.13, "r²SCAN+rVV10": 0.181, "RPBE": 0.173}, "adsorption energy": {"PBEsol": -2.932, "r²SCAN+rVV10": -2.833, "RPBE": -2.601}}, "agreement_between_methods": ["The barrier for hopping spans 0.051 eV among these 3 methods, or 32% of their mean size.", "The adsorption energy spans 0.331 eV among these 3 methods, or 12% of their mean size.", "They agree on the sign of each energy that more than one of them gives."], "rates_per_second": {"about": "At 25, 100, 250 and 400 °C, for crossing one copy of that saddle from the site that its barrier counts from, by transition-state theory with no tunnelling or recrossing. Every method takes PBEsol's prefactors, which treat the adatom alone, on a held slab, as a quantum harmonic oscillator. The prefactors haven't been checked against measurements, and an error of 0.1 eV in a barrier changes a rate 49-fold at 25 °C and 5.6-fold at 400 °C.", "hopping, in the easiest direction": {"prefactor": "2.7e13, 2.4e13, 2.1e13, 2.0e13 (from vibrations of 15.5, 25.8 and 33.8 THz at the site, and 21.2 and 34.6 THz across the saddle)", "note": "The barrier is under 3 kT from 250 °C in PBEsol, and from 400 °C in RPBE. The motion is then no longer by separate hops, and the rate is only a scale.", "PBEsol": "1.7e11, 4.2e11, 1.2e12, 2.1e12", "r²SCAN+rVV10": "2.4e10, 8.6e10, 3.8e11, 8.9e11", "RPBE": "3.3e10, 1.1e11, 4.6e11, 1.0e12", "fastest_over_slowest": "7.3, 4.9, 3.1, 2.4"}}, "routes_in_PBEsol": {"barrier for hopping, in the easiest direction": "Routes of this height span the whole plane. On the corrected potential one of them has 2 moves, of 1.6 and 1.6 Å, and advances by (2.7, 0.0) Å."}, "sites_and_saddles_in_PBEsol": {"lowest site": {"place": "0.8 Å from a hollow of the trough", "nearest_neighbours_A": "2 Rh at 1.83, 1 Rh at 1.92", "height_over_the_clean_slab's_outermost_atom_A": 0.54, "most_displaced_atom_of_the_slab": "Rh, by 0.05 Å", "adatom's_Bader_charge_e": -0.14, "adatom's_Hirshfeld_moment_muB": 0.0, "change_in_the_work_function_eV": 0.01, "atoms_around_the_adatom_A": "H 0.00 0.00 0.00; Rh -1.37 1.08 -0.52; Rh 1.37 1.08 -0.52; Rh 0.00 -0.84 -1.72; Rh -1.35 -2.74 -0.54; Rh 1.35 -2.74 -0.54; Rh -2.68 -0.83 -1.74; Rh 2.68 -0.83 -1.74; Rh 0.00 2.96 -1.74; Rh -1.34 1.07 -3.11; Rh 1.34 1.07 -3.11; Rh -4.01 1.07 -0.55; Rh 4.01 1.07 -0.55"}, "saddle of the hop": {"energy_over_the_lowest_site_eV": 0.13, "place": "0.7 Å from a long bridge, in the trough", "nearest_neighbours_A": "1 Rh at 1.79, 1 Rh at 1.80", "height_over_the_clean_slab's_outermost_atom_A": 0.44, "most_displaced_atom_of_the_slab": "Rh, by 0.04 Å", "adatom's_Bader_charge_e": -0.1, "adatom's_Hirshfeld_moment_muB": 0.0, "change_in_the_work_function_eV": 0.01, "adatom's_rough_share_of_the_motion_along_the_path": 0.99, "atoms_around_the_adatom_A": "H 0.00 0.00 0.00; Rh -0.69 -0.28 -1.63; Rh 0.66 1.62 -0.42; Rh 0.67 -2.16 -0.43; Rh 2.01 -0.27 -1.65; Rh -2.05 1.64 -0.44; Rh -2.04 -2.18 -0.44; Rh 0.66 1.62 -3.01; Rh 3.34 1.62 -0.45; Rh -3.36 -0.27 -1.63; Rh 0.66 -2.16 -3.01; Rh -0.68 3.51 -1.63; Rh -2.02 1.62 -3.02; Rh 3.34 -2.16 -0.44"}, "other site 1": {"energy_over_the_lowest_site_eV": 0.008, "place": "a short bridge, on a row", "nearest_neighbours_A": "2 Rh at 1.73", "height_over_the_clean_slab's_outermost_atom_A": 1.09, "most_displaced_atom_of_the_slab": "Rh, by 0.06 Å", "adatom's_Bader_charge_e": -0.13, "adatom's_Hirshfeld_moment_muB": 0.0, "change_in_the_work_function_eV": 0.06, "atoms_around_the_adatom_A": "H 0.00 0.00 0.00; Rh 1.38 -0.03 -1.05; Rh -1.38 -0.03 -1.05; Rh 0.00 1.86 -2.29; Rh 0.00 -1.92 -2.29; Rh -1.33 -0.03 -3.66; Rh 1.33 -0.03 -3.66; Rh 2.67 1.86 -2.29; Rh -2.67 1.86 -2.29; Rh 2.67 -1.92 -2.29; Rh -2.67 -1.92 -2.29; Rh -1.34 3.75 -1.09; Rh 1.34 3.75 -1.09; Rh -4.01 -0.03 -1.09; Rh 4.02 -0.03 -1.09; Rh -1.34 -3.81 -1.09; Rh 1.34 -3.81 -1.09"}, "other site 2": {"energy_over_the_lowest_site_eV": 0.099, "place": "a long bridge, in the trough", "nearest_neighbours_A": "2 Rh at 1.91, 1 Rh at 2.00, 1 Rh at 2.01", "height_over_the_clean_slab's_outermost_atom_A": 0.28, "most_displaced_atom_of_the_slab": "Rh, by 0.02 Å", "adatom's_Bader_charge_e": -0.11, "adatom's_Hirshfeld_moment_muB": 0.0, "change_in_the_work_function_eV": 0.01, "atoms_around_the_adatom_A": "H 0.00 0.00 0.00; Rh 0.00 1.89 -0.26; Rh 0.00 -1.89 -0.26; Rh 1.35 0.00 -1.47; Rh -1.36 0.00 -1.47; Rh 2.69 1.90 -0.28; Rh 2.69 -1.90 -0.28; Rh -2.70 1.90 -0.28; Rh -2.70 -1.90 -0.28; Rh 0.00 1.89 -2.85; Rh 0.00 -1.89 -2.85"}}, "in_the_other_searches": {"r²SCAN+rVV10": {"lowest site": {"place": "a short bridge, on a row", "nearest_neighbours_A": "2 Rh at 1.73", "size_of_the_adatom's_moment_muB": 0.01}, "saddle of the easiest hop": {"place": "0.5 Å from a long bridge, in the trough", "nearest_neighbours_A": "1 Rh at 1.80, 1 Rh at 1.85, 1 Rh at 2.11", "size_of_the_adatom's_moment_muB": 0.01}}, "RPBE": {"lowest site": {"place": "a short bridge, on a row", "nearest_neighbours_A": "2 Rh at 1.75", "size_of_the_adatom's_moment_muB": 0.0}, "saddle of the easiest hop": {"place": "0.6 Å from a long bridge, in the trough", "nearest_neighbours_A": "1 Rh at 1.81, 1 Rh at 1.82", "size_of_the_adatom's_moment_muB": 0.0}}}, "clean_surface": {"work_function_eV": {"PBEsol": 4.78, "r²SCAN+rVV10": 4.71, "RPBE": 4.5}, "top_layer's_d_band_centre_from_the_Fermi_level_eV": {"PBEsol": {"Rh": -1.75}}, "largest_Hirshfeld_moment_of_an_atom_muB": {"PBEsol": 0.0, "r²SCAN+rVV10": 0.97, "RPBE": 0.0}}, "free_atom": {"moment_muB": {"PBEsol": 1.0, "r²SCAN+rVV10": 1.0, "RPBE": 1.0}}, "notes_on_the_results": {"doubts": ["The clean slab is magnetic in r²SCAN+rVV10 (up to 0.97 μB on an atom), but not in PBEsol and RPBE. That magnetism may be an error of the functional, which its values then carry."]}, "run_times": ["r²SCAN+rVV10 relaxation of a bulk metal in the DFT code (1 atoms): 9 s on 8 vCPUs (AMD EPYC).", "r²SCAN+rVV10 relaxation of a clean slab (84 atoms): 2,043 s on 16 vCPUs (AMD EPYC).", "PBEsol relaxation of a bulk metal in the DFT code (1 atoms): 8 s on 8 vCPUs (AMD EPYC).", "PBEsol relaxation of a clean slab, 2 runs (84 atoms): 88 to 456 s each on 16 vCPUs (AMD EPYC).", "search for sites and paths on the learned potential PET-MAD-S v1.6.0 (85 atoms): 135 s on 8 vCPUs (AMD EPYC).", "PBEsol single points that steer the search in the DFT code, 4 runs (85 atoms): 13 to 19 s each on one H100.", "search for sites and paths on the learned potential PET-MAD-S v1.6.0, corrected to the DFT points so far, 10 runs (85 atoms): 146 to 339 s each on 8 vCPUs (AMD EPYC, Intel Xeon).", "PBEsol points that settle a minimum, and its search for lower states, in the DFT code, 3 runs (85 atoms): 38 to 54 s each on one H100.", "PBEsol points that settle a saddle, and its search for lower states, in the DFT code, 2 runs (85 atoms): 42 to 58 s each on one H100.", "PBEsol single point of a clean slab, with the search for lower states, in the DFT code (84 atoms): 34 s on one H100.", "PBEsol states of a free atom in the DFT code (1 atoms): 8 s on 8 vCPUs (AMD EPYC).", "PBEsol single points for the adatom's vibrations in the DFT code, 2 runs (85 atoms): 23 to 31 s each on one H100.", "r²SCAN+rVV10 single point of a clean slab, with the search for lower states, in the DFT code (84 atoms): 1,381 s on 16 vCPUs (AMD EPYC 9755).", "r²SCAN+rVV10 states of a free atom in the DFT code (1 atoms): 43 s on 8 vCPUs (AMD EPYC).", "r²SCAN+rVV10 points that settle a minimum, and its search for lower states, in the DFT code, 4 runs (85 atoms): 45 to 50 s each on one H100.", "r²SCAN+rVV10 points that settle a saddle, and its search for lower states, in the DFT code, 2 runs (85 atoms): 58 to 70 s each on one H100.", "r²SCAN+rVV10 single points that steer the search in the DFT code, 3 runs (85 atoms): 14 to 23 s each on one H100.", "RPBE relaxation of a bulk metal in the DFT code (1 atoms): 8 s on 8 vCPUs (AMD EPYC).", "RPBE relaxation of a clean slab, 2 runs (84 atoms): 84 to 387 s each on 16 vCPUs (AMD EPYC).", "RPBE single point of a clean slab, with the search for lower states, in the DFT code (84 atoms): 31 s on one H100.", "RPBE states of a free atom in the DFT code (1 atoms): 10 s on 8 vCPUs (AMD EPYC).", "RPBE points that settle a minimum, and its search for lower states, in the DFT code, 3 runs (85 atoms): 39 to 80 s each on one H100.", "RPBE points that settle a saddle, and its search for lower states, in the DFT code, 2 runs (85 atoms): 46 to 62 s each on one H100.", "RPBE single points that steer the search in the DFT code (85 atoms): 18 s on one H100."]}